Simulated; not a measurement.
{"formula": "Cs2RhAgH6", "space_group": "P-3m1", "property": "band gap under pressure", "method": {"name": "r²SCAN, from cells of slightly less and more volume with the shape and atoms relaxed, at 0 K", "program": "dft", "known_error": "In our tests of r²SCAN on nine mostly stiff crystals without moments, the gap's dE/d ln V was on average 1.0 eV from the measured one and its dE/dP 7 meV per GPa, though a soft crystal's error per GPa can be many times that."}, "notes": ["The remaining notes are on the crystal's structure and ground state.", "The gap in r²SCAN is typically 20 to 30% too narrow, by our tests."], "values": {"gap_slope_with_pressure_meV_per_GPa": 67.6, "gap_slope_with_log_volume_eV": -1.3, "least_direct_gap_slope_with_log_volume_eV": -1.44, "hydrostatic_bulk_modulus_GPa": 19.2}, "structure": {"cell": {"a": 6.267, "c": 5.307}, "sites": [["Cs", "2d", "1/3", "2/3", 0.2577], ["Rh", "1a", 0, 0, 0], ["Ag", "1b", 0, 0, 0.5], ["H", "6i", 0.1272, 0.8728, 0.8217]], "relaxed_in": "r²SCAN", "starting_structure": "a calculated one from the Alexandria database"}, "ground_state": {"method": "r²SCAN", "program": "dft", "energy_above_hull_meV_per_atom": 0, "band_gap_eV": 3.03, "magnetic_order": "none"}, "notes_on_the_results": {"notes": ["With 2% less and more volume (steps of 0.02 in ln V), and the shape and atoms relaxed, the pressure changes by +0.40 and −0.37 GPa, which is a bulk modulus of 19.2 GPa. Each 1% of volume changes a by 0.42% and c by 0.15%.", "The r²SCAN gap changes by +24 meV when squeezed and by −28 meV when stretched, so dE/d ln V is −1.30 eV and dE/dP is 67.6 meV per GPa.", "The least direct gap changes by +29 meV when squeezed and by −28 meV when stretched, so its dE/d ln V is −1.44 eV and its dE/dP is 75.2 meV per GPa."]}, "run_times": {"this_property": ["r²SCAN relaxation in a fixed cell, 5 runs (10 atoms, 243 k-points): from 3 s (1 step) to 11 s (3 steps) on 16 vCPUs, summing to 34 s.", "r²SCAN single point with band energies, 3 runs (10 atoms, 80 k-points, bands at 51 k-points): 7 to 10 s each on 4 vCPUs (Intel Xeon), summing to 24 s.", "Together these used 11 vCPU-minutes."]}}